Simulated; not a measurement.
{"series": "Core levels after a step on bare Ir(111): Ti(NMe₂)₄ loses one NMe₂ after another, the first as it arrives from the gas", "what_changes": "the number of ligands already lost", "about": "These values are gathered from the members' own records, and the series may have further members that aren't given here. A pair of members is compared in the methods that have both. The methods disagree on it if two put it in opposite orders, each by more than any stated margin, and it's otherwise too close to tell if one is within that margin. Signs are counted likewise. A percentage is null where the mean size is within the margin. Agreement between methods doesn't show that they're right.", "quantities": [{"quantity": "Ti 2p3/2 binding energy from the Fermi level, in eV", "methods_and_checks": ["Plane-wave PAW DFT in VASP 6.6.1, as the difference of total energies with and without a core hole, corrected on a surface for the hole's periodic images. Each functional takes the same structure, which r²SCAN+rVV10 in our DFT code relaxed, mostly from a learned potential's proposal. Each element's binding energies are tied to one measured line, so the functionals' agreement on their size shows little, and it's their changes between members that test them. The runs have a frozen core, and on our test molecules r²SCAN's 2p shifts of Al, Si, P and S were on average 6 to 7% larger than all-electron PySCF's, by up to 0.6 eV, and some metals' were off by as large a share or more. A small shift whose initial- and final-state parts nearly cancel can be off by a larger one. A member with unlike atoms of an element gives the sort that its note names. Unless the quantity names an element, that atom can be of another element from one member to the next, as the one that binds comes first. Outside metals each face has its own zero, its vacuum level, so a change of binding energy between faces includes that of their potentials, and spectra wouldn't show it as it stands. Members can differ in their site and coverage, and their own records have the known errors."], "members": [{"member": "0", "note": "2p3/2 of Ti in C6H18N3Ti, bonded to 3 N, and to 3 Ir of the surface; its own record has a doubt; its sort is unchecked against measurements. The runs have no spin, and for such a Ti cases with and without spin compare poorly.", "RPBE": 454.75, "PBEsol": 454.7}, {"member": "1", "note": "2p3/2 of Ti in C4H12N2Ti, bonded to 2 N, and to 3 Ir of the surface; its own record has a doubt; its sort is unchecked against measurements. The runs have no spin, and for such a Ti cases with and without spin compare poorly.", "RPBE": 454.54, "PBEsol": 454.51}]}, {"quantity": "N 1s binding energy from the Fermi level, in eV", "methods_and_checks": ["Plane-wave PAW DFT in VASP 6.6.1, as the difference of total energies with and without a core hole, corrected on a surface for the hole's periodic images. Each functional takes the same structure, which r²SCAN+rVV10 in our DFT code relaxed, mostly from a learned potential's proposal. Each element's binding energies are tied to one measured line, so the functionals' agreement on their size shows little, and it's their changes between members that test them. The runs have a frozen core, and on our test molecules r²SCAN's 2p shifts of Al, Si, P and S were on average 6 to 7% larger than all-electron PySCF's, by up to 0.6 eV, and some metals' were off by as large a share or more. A small shift whose initial- and final-state parts nearly cancel can be off by a larger one. A member with unlike atoms of an element gives the sort that its note names. Unless the quantity names an element, that atom can be of another element from one member to the next, as the one that binds comes first. Outside metals each face has its own zero, its vacuum level, so a change of binding energy between faces includes that of their potentials, and spectra wouldn't show it as it stands. Members can differ in their site and coverage, and their own records have the known errors."], "members": [{"member": "0", "note": "1s of N in C2H6N, bonded to 2 C, and to 2 Ir of the surface; its sort is unchecked against measurements", "r²SCAN": 398.65, "RPBE": 398.72, "PBEsol": 398.91}, {"member": "1", "note": "1s of N in C2H6N, bonded to 2 C, and to 2 Ir of the surface; its own record has a doubt; its sort is unchecked against measurements", "r²SCAN": 398.68, "RPBE": 398.76, "PBEsol": 398.94}], "agreement": {"margin": 0.1, "all methods": {"on_each_member's_sign": {"agree": 2, "disagree": 0}, "on_each_pair's_order": {"agree": 0, "disagree": 0, "too_close_to_tell": 1}}, "RPBE against r²SCAN": {"on_each_member's_sign": {"agree": 2, "disagree": 0}, "on_each_pair's_order": {"agree": 0, "disagree": 0, "too_close_to_tell": 1}, "mean_difference": 0.075, "mean_absolute_difference_as_percent_of_the_mean_size": 0.0, "mean_absolute_difference_in_changes_between_members_as_percent_of_their_mean_size": null}, "PBEsol against r²SCAN": {"on_each_member's_sign": {"agree": 2, "disagree": 0}, "on_each_pair's_order": {"agree": 0, "disagree": 0, "too_close_to_tell": 1}, "mean_difference": 0.26, "mean_absolute_difference_as_percent_of_the_mean_size": 0.1, "mean_absolute_difference_in_changes_between_members_as_percent_of_their_mean_size": null}}}, {"quantity": "C 1s binding energy from the Fermi level, in eV", "methods_and_checks": ["Plane-wave PAW DFT in VASP 6.6.1, as the difference of total energies with and without a core hole, corrected on a surface for the hole's periodic images. Each functional takes the same structure, which r²SCAN+rVV10 in our DFT code relaxed, mostly from a learned potential's proposal. Each element's binding energies are tied to one measured line, so the functionals' agreement on their size shows little, and it's their changes between members that test them. The runs have a frozen core, and on our test molecules r²SCAN's 2p shifts of Al, Si, P and S were on average 6 to 7% larger than all-electron PySCF's, by up to 0.6 eV, and some metals' were off by as large a share or more. A small shift whose initial- and final-state parts nearly cancel can be off by a larger one. A member with unlike atoms of an element gives the sort that its note names. Unless the quantity names an element, that atom can be of another element from one member to the next, as the one that binds comes first. Outside metals each face has its own zero, its vacuum level, so a change of binding energy between faces includes that of their potentials, and spectra wouldn't show it as it stands. Members can differ in their site and coverage, and their own records have the known errors."], "members": [{"member": "0", "note": "1s of C in C2H6N, bonded to 3 H and N; its sort is unchecked against measurements", "r²SCAN": 285.06, "RPBE": 285.06, "PBEsol": 285.04}, {"member": "1", "note": "1s of C in C2H6N, bonded to 3 H and N; its own record has a doubt; its sort is unchecked against measurements", "r²SCAN": 284.84, "RPBE": 284.86, "PBEsol": 284.85}], "agreement": {"margin": 0.1, "all methods": {"on_each_member's_sign": {"agree": 2, "disagree": 0}, "on_each_pair's_order": {"agree": 1, "disagree": 0}}, "RPBE against r²SCAN": {"on_each_member's_sign": {"agree": 2, "disagree": 0}, "on_each_pair's_order": {"agree": 1, "disagree": 0}, "mean_difference": 0.01, "mean_absolute_difference_as_percent_of_the_mean_size": 0.0, "mean_absolute_difference_in_changes_between_members_as_percent_of_their_mean_size": 9.1}, "PBEsol against r²SCAN": {"on_each_member's_sign": {"agree": 2, "disagree": 0}, "on_each_pair's_order": {"agree": 1, "disagree": 0}, "mean_difference": -0.005, "mean_absolute_difference_as_percent_of_the_mean_size": 0.0, "mean_absolute_difference_in_changes_between_members_as_percent_of_their_mean_size": 13.6}}}, {"quantity": "shift from the substrate's own line, of a surface atom that the species has changed, in eV", "methods_and_checks": ["Plane-wave PAW DFT in VASP 6.6.1, as the difference of total energies with and without a core hole, corrected on a surface for the hole's periodic images. Each functional takes the same structure, which r²SCAN+rVV10 in our DFT code relaxed, mostly from a learned potential's proposal. Each element's binding energies are tied to one measured line, so the functionals' agreement on their size shows little, and it's their changes between members that test them. The runs have a frozen core, and on our test molecules r²SCAN's 2p shifts of Al, Si, P and S were on average 6 to 7% larger than all-electron PySCF's, by up to 0.6 eV, and some metals' were off by as large a share or more. A small shift whose initial- and final-state parts nearly cancel can be off by a larger one. A member with unlike atoms of an element gives the sort that its note names. Unless the quantity names an element, that atom can be of another element from one member to the next, as the one that binds comes first. Outside metals each face has its own zero, its vacuum level, so a change of binding energy between faces includes that of their potentials, and spectra wouldn't show it as it stands. Members can differ in their site and coverage, and their own records have the known errors."], "members": [{"member": "0", "note": "4f7/2 of surface Ir bonded to 9 Ir, and to N of the species; its sort is unchecked against measurements", "r²SCAN": -0.28, "RPBE": -0.28, "PBEsol": -0.26}, {"member": "1", "note": "4f7/2 of surface Ir bonded to 9 Ir, and to N of the species; its own record has a doubt; its sort is unchecked against measurements", "r²SCAN": -0.1, "RPBE": -0.11, "PBEsol": -0.1}], "agreement": {"margin": 0.1, "all methods": {"on_each_member's_sign": {"agree": 1, "disagree": 0, "too_close_to_tell": 1}, "on_each_pair's_order": {"agree": 1, "disagree": 0}}, "RPBE against r²SCAN": {"on_each_member's_sign": {"agree": 1, "disagree": 0, "too_close_to_tell": 1}, "on_each_pair's_order": {"agree": 1, "disagree": 0}, "mean_difference": -0.005, "mean_absolute_difference_as_percent_of_the_mean_size": 2.6, "mean_absolute_difference_in_changes_between_members_as_percent_of_their_mean_size": 5.6}, "PBEsol against r²SCAN": {"on_each_member's_sign": {"agree": 1, "disagree": 0, "too_close_to_tell": 1}, "on_each_pair's_order": {"agree": 1, "disagree": 0}, "mean_difference": 0.01, "mean_absolute_difference_as_percent_of_the_mean_size": 5.3, "mean_absolute_difference_in_changes_between_members_as_percent_of_their_mean_size": 11.1}}}]}